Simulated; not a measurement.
{"formula": "MgGaAlGe", "space_group": "Pm", "property": "optical response and colour of a metal", "method": {"name": "r²SCAN", "program": "dft", "known_error": "In our tests on 21 metals, its reflectance near 633 nm missed the measured one by 4 percentage points in the median, but by 19 to 28 in copper, TiN and AuAl₂, and in an earlier test by 38 in VN."}, "notes": ["The spectrum is that of independent particles, without local fields or spin–orbit coupling. The free electrons' damping isn't calculated, but taken as 0.1 eV. The transitions between bands are smeared by 0.1 eV, and their lifetimes, which would smooth peaks and dips, are left out.", "A reflectance is a flat surface's at normal incidence, and the colour is that of its mirror reflection in daylight. They and ε are means over polarisations. The film is free-standing and has that mean ε, and the sunlight is AM1.5G. The sphere is far smaller than the wavelength, and a value for a range is a mean over photon energy.", "The lowest plasmon is taken as the first energy at which ε₁ rises through zero with an ε₂ under 2, or under 5 if that zero is sharp. The strongest peak of energy loss can lie far higher. Over 8 eV ε₁ often grazes zero, so the plasmon can be many eV wide, and another zero could have counted. Its energy hasn't been tested against measurement."], "values": {"unscreened_plasma_energy_of_free_electrons_eV": 6.88, "least_unscreened_plasma_energy_over_polarisations_eV": 4.64, "polarisation_of_plasmon_and_onset": "in the direction in which the crystal conducts best", "lowest_plasmon_eV": 14.65, "interband_onset_eV": null, "reflectance_percent": {"450 nm": 78, "550 nm": 76, "633 nm": 74, "650 nm": 73}, "permittivity_at_633_nm": {"ε1": -8.8, "ε2": 54}, "interband_ε2": {"0.5 eV": 33, "0.75 eV": 36, "1 eV": 33, "1.25 eV": 57, "1.5 eV": 57, "2 eV": 53, "3 eV": 18, "5 eV": 3.6}, "plasmonic_quality_−ε1/ε2_at_633_nm": 0.16, "colour_CIELAB": {"L*": 90, "a*": -1, "b*": -1, "C*": 1}, "sunlight_absorbed_by_an_opaque_piece_percent": 27, "daylight_through_a_10_nm_film_percent": 7, "width_of_hyperbolic_range_eV": 0.16, "absorption_of_a_small_sphere_in_water_um2_per_um3": {"400 to 700 nm": 5.6, "700 to 1350 nm": 2.1}, "mean_interband_ε2_from_800_to_2500_nm": 44}, "structure": {"cell": {"a": 4.406, "b": 3.213, "c": 5.582, "beta": 110.64}, "sites": [["Mg", "1a", 0, 0, 0], ["Ga", "1a", 0.0727, 0, 0.5152], ["Al", "1b", 0.535, 0.5, 0.4231], ["Ge", "1b", 0.4625, 0.5, 0.9064]], "relaxed_in": "r²SCAN", "starting_structure": "a calculated one from the Alexandria database"}, "ground_state": {"method": "r²SCAN", "program": "dft", "energy_above_hull_meV_per_atom": 175, "magnetic_order": "none"}, "notes_on_the_results": {"notes": ["The free electrons' plasma energy is 6.88 eV (9.4 along b, 5.7 at 45° from c and 4.6 at 25° from a). The plasmon is given for light polarised in the direction in which the crystal conducts best. With the transitions between bands, the lowest plasmon lies at 14.65 eV, where that polarisation's ε₁ rises through zero and ε₂, with the free electrons' part, is 0.12.", "Up to 8 eV, the mean ε₂ of the transitions between bands has a local peak of 62 at 1.4 eV. For light polarised in the direction in which the crystal conducts best, the ε₂ of the transitions between bands is already over 1 at 0.3 eV, the lowest energy that is looked at, so no onset is given. A clear window, in which it stays under 1 just above the plasmon, is looked for only where the plasmon lies under 5 eV.", "At 633 nm, by axis, ε is −35 + 30i along b, −11 + 64i nearly perpendicular to the ab plane and 19 + 67i at 7° from a. Depending on the polarisation, the reflectance runs from 68 to 82%, a contrast of 13 points by the unrounded values.", "The absorption of a small sphere of it in water has no strong, clear peak between 0.5 and 5 eV, but rises to 47 μm² per μm³ by 5 eV. The sphere's plasmon needs ε₁ near −3.5 and a small ε₂.", "From 0.88 eV to 1.04 eV the crystal is hyperbolic: ε₁ is negative for one polarisation and positive for another, and in both larger in size than ε₂. The loss matters least at 0.98 eV, where ε is −64 + 51i along b and 38 + 31i at 17° from c. Its lower end is set by the positive ε₁, and just beyond it ε is 26 + 26i at 19° from c. Its upper end is set by the negative ε₁, and just beyond it ε is −49 + 50i along b."]}, "run_times": {"this_property": ["r²SCAN single point with independent-particle optics (4 atoms, 800 k-points, 400-point k-mesh for the optics, 45 bands, k·p interpolation between the k-points): 82 s on 4 vCPUs (Intel Xeon)."]}}